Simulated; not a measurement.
{"formula": "CaAg2ZrF8", "space_group": "I-4", "property": "surface energy and band edges", "of": {"face": "(1 1 2)", "terminations": ["F, with F at 0.16 Å and F at 0.44 Å beneath it as cut", "3 F, with CaAg2ZrF at 1.08 Å beneath it as cut"]}, "method": {"name": "r²SCAN on a slab, with HSE06 for the band edges that are marked so", "program": "dft", "known_error": "In our tests on ten faces, ionisation energies were on average 0.4 eV off in HSE06 and 0.8 in r²SCAN, and up to 1.1 and 1.7 too low (MgO), and seven faces' affinities 0.3 and 0.4 eV off on average, and up to 0.9 and 1.2; the surface energy is untested."}, "notes": ["The slab's two sides differ, so its energy and stress are their means, and any pair of numbers is in the order of the terminations.", "The slab is bare and stoichiometric. A learned potential (PET-OMat) chose its cut and starting positions, from which r²SCAN relaxed it, with its middle held. A reconstruction may have been missed.", "The remaining notes are on the crystal's structure and ground state.", "r²SCAN puts Cu's and Ag's filled d levels too high, so such a compound's gap is typically 1 to 2 eV too narrow, and can close."], "caution": "Some of these results are doubtful; see the notes after them.", "structure": {"cell": {"a": 5.786, "c": 10.051}, "sites": [["Ag", "2a", 0, 0, 0], ["Ag", "2c", 0, 0.5, 0.25], ["Ca", "2b", 0, 0, 0.5], ["Zr", "2d", 0, 0.5, 0.75], ["F", "8g", 0.1566, 0.3341, 0.9172], ["F", "8g", 0.1869, 0.2121, 0.679]], "relaxed_in": "r²SCAN", "starting_structure": "a calculated one, made by putting other elements into a structure from the Materials Project or the Crystallography Open Database and relaxing it with the learned potential PET-OMat", "slab": {"atoms": 72, "thickness_A": 19.0, "surface_cell": {"a": 6.48, "b": 8.18, "gamma": 90.0}}}, "values": {"mean_surface_energy_J_per_m2": 0.3, "ionisation_energy_eV": [6.48, 6.83], "electron_affinity_eV": [3.62, 3.98], "ionisation_energy_hse06_eV": [7.55, 7.94], "electron_affinity_hse06_eV": [3.18, 3.57], "mean_tensile_surface_stress_averaged_over_directions_N_per_m": 0.8, "outer_atoms_move_out_from_slab_middle_A": [{"F": -0.14}, {"F": {"least": -0.48, "greatest": 0.17}}]}, "ground_state": {"method": "r²SCAN", "program": "dft", "energy_above_hull_meV_per_atom": 36, "magnetic_order": "none"}, "notes_on_the_results": {"notes": ["Relaxing forms new Ag–F bonds of 2.25 Å in place of severed ones.", "It moves F atoms by up to 1.7 Å, so the values are of a face that has rearranged, and may no longer end as it was cut.", "The cut breaks 3.8 Ag–F (2.29 to 2.30 Å), 3.8 Ca–F (2.36 to 2.43 Å) and 3.8 Zr–F (2.11 to 2.14 Å) bonds per nm², for the two new faces together."]}, "run_times": {"this_property": ["The learned potential PET-OMat, first guess at the structure, which DFT may not use (12 atoms): 8 s on 4 vCPUs (Intel Xeon).", "The learned potential PET-OMat, screening and relaxations of candidate slabs, 5 runs (at most 128 atoms): from 1.9 min (1 face) to 8.2 min (12 faces) on 16 vCPUs, summing to 20 min.", "r²SCAN single point, 21 runs: from 6 s (48 atoms, 4 k-points, cell with vacuum) to 15 min (72 atoms, 60 k-points, cell with vacuum) on 16 vCPUs, summing to 58 min.", "r²SCAN single point, 6 runs: from 20 s (12 atoms, 96 k-points) to 53 s (24 atoms, 36 k-points) on 4 vCPUs (Intel Xeon), summing to 3.3 min.", "r²SCAN relaxation in a fixed cell, 4 runs (6 k-points, cell with vacuum): from 34 s (72 atoms, 8 steps) to 1.8 min (72 atoms, 10 steps) on 16 vCPUs, summing to 4.1 min.", "r²SCAN single point with band energies, 2 runs (72 atoms, cell with vacuum): 3.2 min (12 k-points, bands at 20 k-points) and 3.3 min (8 k-points, bands at 18 k-points) on 16 vCPUs (Intel Xeon).", "r²SCAN single point with band energies (12 atoms, 4×4×4 k-mesh, bands at 1 k-point): 16 s on 4 vCPUs (Intel Xeon).", "HSE06 single point with band energies (12 atoms, 4×4×4 k-mesh, bands at 1 k-point): 29 s on 16 vCPUs (AMD EPYC).", "HSE06 single point, 2 runs (48 atoms, cell with vacuum): 81 s (4 k-points) and 2.6 min (6 k-points) on 16 vCPUs (Intel Xeon).", "Together these used 25 vCPU-hours.", "These runs were for 7 cuts of its faces together."]}}